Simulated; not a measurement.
{"formula": "NbSbSe4", "space_group": "C2/m", "property": "relaxed structure and formation energy", "method": {"name": "r²SCAN+rVV10", "program": "dft", "known_error": "On layered crystals in our tests, it missed measured formation enthalpies by 0.08 eV per atom and volumes by 1.9% on average. Its competing phases and elements may have used any of our builds. Put on one zero, their energies agreed within 0.13 meV per atom in nine of ten, but about one magnetic run in fifty ended in another state."}, "notes": ["A learned potential took the relaxation's first steps, and DFT finished it. No distortion of lower symmetry was looked for, except any that an order of spins or orbitals brings, so the crystal may be unstable against one.", "The values with spin–orbit coupling rest on a further run, with no atom moved. All the others leave it out.", "The hull is built from a list of measured and predicted phases of these elements, in the same method. Most of those were relaxed by a learned potential and then loosely by DFT, which in a few left the potential's cell as it was.", "In our tests the cohesive energies of 22 transition metals missed by 0.4 eV per atom on average, and a compound carries its elements' errors in proportion.", "The states at the Fermi level are averaged over about 0.1 eV.", "A label such as Se1 counts that element's sites, in the structure's order.", "The formation energy is relative to bcc Nb, rhombohedral Sb and trigonal Se.", "Our list of phases has no other structure of this formula, so none was compared."], "values": {"formation_energy_eV_per_atom": -0.591, "energy_above_hull_meV_per_atom": 48, "cohesive_energy_eV_per_atom": 3.99, "band_gap_eV": 0.0, "states_at_fermi_level_per_eV_per_atom": 0.2, "unenhanced_sommerfeld_coefficient_mJ_per_K2_per_mol_of_atoms": 0.48, "density_g_per_cm3": 5.79, "volume_Å3_per_atom": 25.37, "magnetic_order": "none", "formation_energy_with_spin_orbit_eV_per_atom": -0.587, "band_gap_with_spin_orbit_eV": 0.0, "states_at_fermi_level_with_spin_orbit_per_eV_per_atom": 0.2, "dimensions_of_bonding": 2, "is_polar": false, "nearest_neighbours_Å": {"Nb–Se": 2.58, "Sb–Se": 2.77}, "neighbours": {"Nb": "6 Se (2 at 2.58 and 4 at 2.63 Å) [NbSe₆ octahedron]", "Sb": "6 Se at 2.77 Å [SbSe₆ octahedron, angles 84 to 96°]", "Se1": "1 Nb at 2.58 Å and 2 Sb at 2.77 Å", "Se2": "2 Nb at 2.63 Å and 1 Sb at 2.77 Å"}, "shortest_distances_of_other_pairs_Å": {"Nb–Nb": 3.72, "Sb–Sb": 3.72, "Nb–Sb": 3.87}, "lowest_mixture_of_other_formulas": [{"formula": "Sb2Se3", "space_group": "Pnma", "share_of_atoms": 0.417, "formation_energy_eV_per_atom": -0.289, "structure_is_from": "the Materials Project"}, {"formula": "NbSe3", "space_group": "P2_1/m", "share_of_atoms": 0.333, "formation_energy_eV_per_atom": -0.801, "structure_is_from": "the Materials Project"}, {"formula": "NbSe2", "space_group": "P6_3/mmc", "share_of_atoms": 0.25, "formation_energy_eV_per_atom": -1.009, "structure_is_from": "the Materials Project"}], "energy_above_that_mixture_meV_per_atom": 48}, "structure": {"cell": {"a": 13.682, "b": 3.719, "c": 6.792, "beta": 118.24}, "sites": [["Nb", "2a", 0, 0, 0], ["Sb", "2d", 0, 0.5, 0.5], ["Se", "4i", 0.1287, 0, 0.8196], ["Se", "4i", 0.3745, 0, 0.7212]], "relaxed_in": "r²SCAN+rVV10", "before_relaxation": {"source": "a calculated one from the Alexandria database", "space_group": "C2/m", "cell": {"a": 14.592, "b": 3.746, "c": 6.828, "beta": 116.64}, "sites": [["Nb", "2a", 0, 0, 0], ["Sb", "2d", 0, 0.5, 0.5], ["Se", "4i", 0.1205, 0, 0.8128], ["Se", "4i", 0.3828, 0, 0.7287]]}}, "notes_on_the_results": {"notes": ["Through its 6 Se, Nb shares edges with 2 Nb and 4 Sb. Through its 6 Se, Sb shares edges with 4 Nb and 2 Sb.", "The strongest bonds, judged by their lengths, form layers, and the shortest contact between those is Se–Se at 3.57 Å.", "No lower state came from starting with parallel or opposed spins.", "It has no gap, as the valence and conduction bands overlap, by at least 0.55 eV.", "With spin–orbit coupling it has no gap, as the valence and conduction bands overlap by at least 0.55 eV. Without it there is none, as they overlap by at least 0.55 eV. The two overlaps come from different k-points, so a change in them needn't all be the coupling's."]}, "run_times": {"relaxation_and_ground_state": ["The learned potential PET-MAD, first guess at the structure, which DFT may not use (6 atoms): 14 s on 4 vCPUs (AMD EPYC).", "r²SCAN+rVV10 single point, 6 runs (6 atoms): from 8 s to 13 s (both of those: 240 k-points, light settings) on 4 vCPUs, summing to 62 s.", "r²SCAN+rVV10 single point, 7 runs (spin-polarised, light settings): from 5 s (6 atoms, 240 k-points) to 14 s (12 atoms, 135 k-points) on 16 vCPUs, summing to 60 s.", "r²SCAN+rVV10 relaxation, 3 runs (6 atoms): from 5 s (240 k-points, 2 steps) to 23 s (648 k-points, 6 steps) on 16 vCPUs (AMD EPYC), summing to 39 s.", "r²SCAN+rVV10 single point with band energies, 2 runs (6 atoms, 288 k-points): 10 s (bands at 433 k-points) and 16 s (bands at 1,433 k-points) on 16 vCPUs (AMD EPYC).", "r²SCAN+rVV10 single point with band energies (6 atoms, 288 k-points, bands at 20 k-points): 12 s on 4 vCPUs (AMD EPYC).", "r²SCAN+rVV10 single point with density of states (6 atoms, 135 k-points, 1,080-point k-mesh for the density of states): 8 s on 16 vCPUs (AMD EPYC).", "r²SCAN+rVV10+SOC single point with density of states (6 atoms, 135 k-points, 1,080-point k-mesh for the density of states): 25 s on 16 vCPUs (AMD EPYC).", "r²SCAN+rVV10+SOC single point with band energies (6 atoms, 135 k-points, bands at 12 k-points): 10 s on 16 vCPUs (AMD EPYC).", "Together these used 51 vCPU-minutes."]}}